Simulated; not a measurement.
{"formula": "InRhO3", "space_group": "Pnma", "property": "spin–orbit splittings at the band edges", "method": {"name": "r²SCAN with spin–orbit coupling", "program": "dft", "known_error": "In our tests on 11 semiconductors with no atom heavier than tellurium, r²SCAN's split-off energies were typically 5% under the measured ones (in Carrier and Wei, arXiv:cond-mat/0403409), while its gaps are usually too narrow, and its spin splittings have had only one test against measurement (Sakano et al., arXiv:1205.3005)."}, "notes": ["The bands, and so the gap, were made self-consistent with spin–orbit coupling, with no atom moved.", "The crystal has an inversion, which with time reversal keeps every level twofold, so no band's spins are split.", "The remaining notes are on the crystal's structure and ground state.", "A real form can lie above another if it is made at high pressure or temperature. DFT can also misrank two forms, as r²SCAN puts rutile above anatase, and hcp Co above bcc.", "The gap of an oxide of Zn, Cd, In or tetravalent Sn in r²SCAN is often half the real one."], "caution": "The crystal's structure or ground state is in some doubt; see the notes after the results.", "structure": {"cell": {"a": 5.435, "b": 7.729, "c": 5.255}, "sites": [["In", "4c", 0.0646, 0.25, 0.4744], ["Rh", "4a", 0, 0, 0], ["O", "4c", 0.431, 0.25, 0.6374], ["O", "8d", 0.1983, 0.5775, 0.695]], "relaxed_in": "r²SCAN", "starting_structure": "a calculated one from the Materials Project"}, "values": {"r²SCAN_gap_without_the_coupling_eV": 0.92, "r²SCAN_gap_with_the_coupling_eV": 0.91, "valence_top_at": "Γ", "conduction_bottom_at": "Γ", "valence_spin_splitting_meV": 0, "valence_spin_splitting_coefficient_α_eV_Å": 0, "conduction_spin_splitting_meV": 0, "conduction_spin_splitting_coefficient_α_eV_Å": 0}, "ground_state": {"method": "r²SCAN", "program": "dft", "energy_above_hull_meV_per_atom": 47, "magnetic_order": "none"}, "notes_on_the_results": {"notes": ["Without the coupling, neither edge is a threefold level that lies clear of the other bands, so no split-off energy is given.", "The remaining notes are on the crystal's structure and ground state.", "Another structure of this formula, one from the Materials Project in space group P2_1/c, lies 30 meV per atom below the crystal."]}, "run_times": {"this_property": ["r²SCAN+SOC single point with band energies (20 atoms, 72 k-points, with a search for the band edges over many further k-points): 10 s on 16 vCPUs (AMD EPYC)."]}}